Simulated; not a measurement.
{"formula": "Ca2CoHfO6", "space_group": "P2_1/c", "property": "dielectric response", "method": {"name": "r²SCAN+U (U = 2.3 eV on Co) finite displacements for the vibrations and the Born charges, by forces and Berry phases, and PBEsol+U (U = 3.32 eV on Co) perturbation theory for the electronic permittivity, at 0 K, in its magnetic order and averaged over that order's domains", "program": "dft", "known_error": "In our tests on magnetic insulators, nearly all with a U, PBEsol's electronic permittivity on its own structures was typically 17% above the measured one (17 crystals, whose mean errors ran from 5 to 40%), and in CrN, where it stood in as it does here, both permittivities were about 35% above those of one measured film."}, "notes": ["The indices and the reflectance, at normal incidence, hold well below the gap and above the vibrations, and the polarisability is by Clausius and Mossotti's relation. A single permittivity is a mean over directions, and the single index and the reflectance follow from the mean electronic permittivity. The principal indices are listed lowest first, and the birefringence is their spread.", "Tensors have x along a and y in the plane of a and b, and a Born tensor is that of the atom at its site's listed position, with a row for each direction of the field. An element's sites are numbered in the structure's order.", "The listed frequencies are harmonic, at Γ and transverse, with each degenerate set given once. Stability away from Γ wasn't calculated.", "The values leave out spin–orbit coupling.", "The remaining notes are on the crystal's structure and ground state.", "In our tests on oxides, the gap in r²SCAN with a U missed measured ones by 0.5 eV on average, and was about as often too wide as too narrow.", "r²SCAN+U can choose the wrong magnetic order, or give one to a crystal that really has none."], "caution": "Some of these results are doubtful; see the notes after them.", "structure": {"cell": {"a": 5.396, "b": 5.47, "c": 9.329, "beta": 124.77}, "sites": [["Ca", "4e", 0.2388, 0.0429, 0.7484], ["Co", "2a", 0, 0, 0], ["Hf", "2d", 0.5, 0, 0.5], ["O", "4e", 0.1539, 0.2195, 0.4585], ["O", "4e", 0.2375, 0.6994, 0.4587], ["O", "4e", 0.3182, 0.0202, 0.2385]], "relaxed_in": "r²SCAN+U (U = 2.3 eV on Co)", "starting_structure": "a guess, made by putting other elements into a known structure and scaling its cell"}, "values": {"static_permittivity": 24.1, "electronic_permittivity": 7.67, "ionic_permittivity": 16.4, "refractive_index": 2.77, "principal_refractive_indices": [2.724, 2.782, 2.802], "birefringence": 0.078, "reflectance_below_the_gap": 0.22, "electronic_polarisability_Å3_per_formula_unit": 18.6, "static_permittivity_tensor": [[24.0, 0, -0.4], [0, 23.8, 0], [-0.4, 0, 24.5]], "electronic_permittivity_tensor": [[7.42, 0, 0.03], [0, 7.85, 0], [0.03, 0, 7.74]], "born_charges_e": [{"site": "Ca", "mean": 2.44, "tensor": [[2.47, 0.14, -0.08], [0.25, 2.43, -0.04], [0.04, -0.1, 2.42]]}, {"site": "Co", "mean": 4.09, "tensor": [[4.1, 0.35, -0.67], [-0.31, 4.11, 0.03], [0.34, 0.07, 4.05]]}, {"site": "Hf", "mean": 6.82, "tensor": [[6.79, 0.79, 1.16], [-0.75, 6.87, -0.04], [-0.94, -0.28, 6.79]]}, {"site": "O1", "mean": -2.6, "tensor": [[-2.98, 1.47, 0.01], [1.64, -3.27, -0.06], [0.16, -0.12, -1.55]]}, {"site": "O2", "mean": -2.65, "tensor": [[-3.18, -1.61, -0.01], [-1.54, -3.2, -0.11], [0.16, -0.06, -1.58]]}, {"site": "O3", "mean": -2.64, "tensor": [[-1.75, -0.03, -0.17], [0.13, -1.45, -0.07], [-0.06, 0.06, -4.71]]}], "infrared_active_frequencies_cm-1": [98, 108, 150, 153, 172, 185, 190, 203, 219, 232, 232, 243, 258, 272, 282, 311, 321, 324, 330, 362, 393, 407, 426, 437, 449, 454, 483, 544, 548, 549, 564, 564, 571], "permittivity_that_each_adds": [0.05, 0.11, 0.08, 0.02, 1.07, 0.16, 0.37, 0.02, 0.15, 3.45, 2.52, 2.51, 0.23, 0.17, 0.09, 0.03, 0.18, 0.06, 0.22, 0.14, 0.06, 0.86, 0.43, 0.43, 0.19, 0.07, 0.06, 0.03, 0.0, 1.01, 0.88, 0.01, 0.76], "other_optical_frequencies_cm-1": [153, 165, 179, 194, 196, 200, 225, 228, 250, 274, 301, 328, 355, 363, 435, 444, 447, 476, 549, 554, 571, 724, 748, 775], "highest_polar_longitudinal_frequency_cm-1": 702}, "ground_state": {"method": "r²SCAN+U", "program": "dft", "energy_above_hull_meV_per_atom": 68, "magnetic_order": "antiferromagnetic"}, "notes_on_the_results": {"notes": ["Perturbation theory here doesn't take r²SCAN with spin, so the electronic permittivity is PBEsol+U's, on the same structure. HSE06 gave no electronic permittivity. The response to a field didn't converge with the k-points of our usual mesh, and no finer one was run. So PBEsol stood in for HSE06, with a U of 3.32 eV on Co. In our tests PBEsol+U's value was 8 to 34% above HSE06's in seven magnets, and 81% in one with a narrow gap, so it doesn't compare well with another crystal's in HSE06.", "Of the 16.4 that the ions add to the mean permittivity, 3.45 comes from the vibration at 232 cm⁻¹ (kinetic energy 51% O, 29% Hf and 12% Co), 2.52 from that at 232 cm⁻¹ (48% O, 30% Hf and 19% Co) and 2.51 from that at 243 cm⁻¹ (43% O, 33% Hf and 19% Co). The lowest vibration that adds 0.1 or more is at 108 cm⁻¹ (75% Hf and 16% Ca), and adds 0.11. The polar vibrations' mean frequency, weighted by what each adds and taken over inverse squares, is 254 cm⁻¹.", "The lowest optical vibration's kinetic energy is 69% Hf, 15% Ca and 11% O, and the highest one's 100% O.", "The structure's symmetry forbids piezoelectricity.", "A comparison in PBEsol, with a U of 3.32 eV on Co, on the crystal relaxed again, gave no result. One of its runs stopped before its end. That relaxation, and any run in PBEsol with phonons or Berry phases, count in this record's times, but not in its values.", "A separate calculation in HSE06, on the structure that is given, and free to go on to a finer k-mesh, gave a mean electronic permittivity of 5.58."]}, "run_times": {"this_property": ["r²SCAN+U finite-difference Γ-point phonons with their ground state (40 atoms, 36 k-points, spin-polarised): 70 min on 16 vCPUs (Intel Xeon).", "r²SCAN+U single point with Berry-phase polarisation, 61 runs (40 atoms, 72 k-points, spin-polarised): 75 s to 6.3 min each on 16 vCPUs, summing to 2.7 h.", "HSE06 single point (40 atoms, 12 k-points, spin-polarised): 87 min on 16 vCPUs (Intel Xeon).", "HSE06 DFPT permittivity and Born charges with their ground state (40 atoms, 12 k-points, spin-polarised): 1.8 h on 32 vCPUs (Intel Xeon).", "PBEsol+U single point, 4 runs (40 atoms, spin-polarised): from 24 s (24 k-points) to 1.7 min (96 k-points) on 16 vCPUs (Intel Xeon), summing to 4.3 min.", "PBEsol+U search for the lowest filling of the orbitals (40 atoms, 6 k-points, spin-polarised, light settings): 11 min on 4 vCPUs (Intel Xeon).", "PBEsol+U single point with band energies, 6 runs (40 atoms, 96 k-points, spin-polarised): from 71 s (bands at 10 k-points) to 4.4 min (bands at 76 k-points) on 16 vCPUs, summing to 14 min.", "PBEsol+U DFPT permittivity and Born charges with their ground state (40 atoms, 12 k-points, spin-polarised): 17 min on 16 vCPUs (Intel Xeon).", "PBEsol+U DFPT permittivity and Born charges with their ground state (40 atoms, 48 k-points, 192-point k-mesh for the field's response in a reduced basis, spin-polarised): 21 min on 32 vCPUs (Intel Xeon).", "PBEsol+U relaxation (40 atoms, 24 k-points, spin-polarised, 6 steps): 1.7 min on 16 vCPUs (Intel Xeon).", "PBEsol+U DFPT Γ-point phonons, permittivity and Born charges with their ground state, unfinished (40 atoms, 48 k-points, spin-polarised): 15 h on 16 vCPUs (Intel Xeon).", "Together these used 403 vCPU-hours."]}}